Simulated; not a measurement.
{"formula": "FeSeS", "space_group": "Pmn2_1", "property": "band gap under pressure", "method": {"name": "r²SCAN, from cells of slightly less and more volume with the shape and atoms relaxed, at 0 K", "program": "dft", "known_error": "In our tests of r²SCAN on nine mostly stiff crystals without moments, the gap's dE/d ln V was on average 1.0 eV from the measured one and its dE/dP 7 meV per GPa, though a soft crystal's error per GPa can be many times that."}, "caution": "Some of these results are doubtful; see the notes after them.", "values": {"gap_slope_with_pressure_meV_per_GPa": 6.4, "gap_slope_with_log_volume_eV": -0.88, "least_direct_gap_slope_with_log_volume_eV": -1.99, "hydrostatic_bulk_modulus_GPa": 138}, "structure": {"cell": {"a": 3.482, "b": 5.588, "c": 4.611}, "sites": [["Fe", "2a", 0, 0.2378, 0], ["Se", "2a", 0, 0.6264, 0.201], ["S", "2a", 0, 0.8806, 0.785]], "relaxed_in": "r²SCAN", "starting_structure": "a calculated one from the Open Quantum Materials Database"}, "ground_state": {"method": "r²SCAN", "program": "dft", "energy_above_hull_meV_per_atom": 32, "band_gap_eV": 1.01, "magnetic_order": "none"}, "notes_on_the_results": {"notes": ["With 2% less and more volume (steps of 0.02 in ln V), and the shape and atoms relaxed, the pressure changes by +2.89 and −2.63 GPa, which is a bulk modulus of 138 GPa. Each 1% of volume changes a by 0.35%, b by 0.32% and c by 0.33%.", "The r²SCAN gap changes by +16 meV when squeezed and by −19 meV when stretched, so dE/d ln V is −0.88 eV and dE/dP is 6.4 meV per GPa.", "The least direct gap changes by +41 meV when squeezed and by −39 meV when stretched, so its dE/d ln V is −1.99 eV and its dE/dP is 14.4 meV per GPa.", "A slope of under 1 eV in the volume is within the method's error, so even its sign is unsure.", "The remaining notes are on the crystal's structure and ground state.", "Another structure of this formula, one from Alexandria in space group P2_1/c, lies 5 meV per atom below the crystal.", "At its size, the gap in r²SCAN is typically 20 to 40% too narrow, by our tests, and can be under half the real one."]}, "run_times": {"this_property": ["r²SCAN relaxation in a fixed cell, 6 runs (6 atoms, 400 k-points): from 19 s (2 steps) to 33 s (4 steps) on 4 vCPUs (AMD EPYC), summing to 2.5 min.", "r²SCAN single point with band energies, 3 runs (6 atoms, 96 k-points, bands at 75 k-points): 11 s each on 4 vCPUs (AMD EPYC), summing to 33 s.", "Together these used 12 vCPU-minutes."]}}